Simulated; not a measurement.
{"formula": "YCuPb", "space_group": "P6_3mc", "property": "Bader charges", "method": {"name": "r²SCAN, with Bader's analysis of the density", "program": "our DFT code", "known_error": "In our tests on over 100 crystals, our DFT code's and VASP's mean charges of an element differed by 0.01 e in the median, and by about 0.3 e at most, in perchlorates, where our DFT code's match a calculation with all the electrons."}, "notes": ["A Bader charge is not an oxidation state: in a salt it's usually smaller, and in an alloy it also counts how the atoms share the space.", "Our own script averages the atoms' charges, and gives any maximum of the density on a bond between two like atoms of a non-metal or metalloid to those atoms.", "Electrons between the atoms, as in an electride, count as an atom's unless the density has a maximum there.", "The values leave out spin–orbit coupling.", "The remaining notes are on the crystal's structure and ground state.", "A real form can lie above another if it is made at high pressure or temperature. DFT can also misrank two forms, as r²SCAN puts rutile above anatase, and hcp Co above bcc."], "values": {"mean_charges_e": {"Y": 1.63, "Cu": -0.56, "Pb": -1.07}, "mean_basin_volumes_Å3": {"Y": 16.6, "Cu": 18.9, "Pb": 31.7}}, "structure": {"cell": {"a": 4.579, "c": 7.4}, "sites": [["Y", "2a", 0, 0, 0], ["Cu", "2b", "1/3", "2/3", 0.1717], ["Pb", "2b", "1/3", "2/3", 0.7702]], "relaxed_in": "r²SCAN", "starting_structure": "a calculated one from the Materials Project"}, "ground_state": {"method": "r²SCAN", "program": "our DFT code", "energy_above_hull_meV_per_atom": 21, "magnetic_order": "none"}, "notes_on_the_results": {"notes": ["The remaining notes are on the crystal's structure and ground state.", "The crystal lies 21 meV per atom above another structure of this formula, one built by analogy with a form of YAuPb, in space group F-43m."]}, "run_times": {"this_property": ["Our DFT code, r²SCAN single point with Bader charges (6 atoms, 847 k-points): 17 s on 4 vCPUs (AMD EPYC)."]}}